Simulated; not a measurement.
{"formula": "Mg2Pd2Sn", "space_group": "P4/mbm", "property": "Bader charges", "method": {"name": "r²SCAN, with Bader's analysis of the density", "program": "our DFT code", "known_error": "In our tests on over 100 crystals, our DFT code's and VASP's mean charges of an element differed by 0.01 e in the median, and by about 0.3 e at most, in perchlorates, where our DFT code's match a calculation with all the electrons."}, "notes": ["A Bader charge is not an oxidation state: in a salt it's usually smaller, and in an alloy it also counts how the atoms share the space.", "Our own script averages the atoms' charges, and gives any maximum of the density on a bond between two like atoms of a non-metal or metalloid to those atoms.", "Electrons between the atoms, as in an electride, count as an atom's unless the density has a maximum there.", "The values leave out spin–orbit coupling."], "values": {"mean_charges_e": {"Mg": 1.59, "Pd": -1.51, "Sn": -0.16}, "mean_basin_volumes_Å3": {"Mg": 5.8, "Pd": 26.1, "Sn": 25.5}}, "structure": {"cell": {"a": 7.309, "c": 3.345}, "sites": [["Mg", "4g", 0.1521, 0.6521, 0], ["Pd", "4h", 0.3567, 0.8567, 0.5], ["Sn", "2b", 0, 0, 0.5]], "relaxed_in": "r²SCAN", "starting_structure": "a calculated one from the Alexandria database"}, "ground_state": {"method": "r²SCAN", "program": "our DFT code", "energy_above_hull_meV_per_atom": 64, "magnetic_order": "none"}, "run_times": {"this_property": ["Our DFT code, r²SCAN single point with Bader charges (10 atoms, 500 k-points): 22 s on 4 vCPUs (AMD EPYC)."]}}